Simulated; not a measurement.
{"formula": "BaSrCaSeO6", "space_group": "F-43m", "property": "electronic permittivity and Born charges", "method": {"name": "HSE06 perturbation theory, with the ions held, on the structure from r²SCAN", "program": "dft", "known_error": "In our tests of HSE06 on 19 crystals without moments, the electronic permittivity was typically 2% from the measured one, and at worst 35% too low."}, "notes": ["The indices and the reflectance, at normal incidence, hold well below the gap and above the vibrations, and the polarisability is by Clausius and Mossotti's relation.", "Tensors have x along a and y in the plane of a and b, and a Born tensor is that of the atom at its site's listed position, with a row for each direction of the field.", "The structure's stability wasn't tested in HSE06.", "The remaining notes are on the crystal's structure and ground state.", "The gap in r²SCAN is typically 20 to 30% too narrow, by our tests."], "caution": "The crystal's structure or ground state is in some doubt; see the notes after the results.", "values": {"electronic_permittivity": 3.58, "refractive_index": 1.89, "principal_refractive_indices": [1.893, 1.893, 1.893], "birefringence": 0.0, "reflectance_below_the_gap": 0.095, "electronic_polarisability_Å3_per_formula_unit": 14.7, "electronic_permittivity_tensor": [[3.58, 0, 0], [0, 3.58, 0], [0, 0, 3.58]], "born_charges_e": [{"site": "Ba", "mean": 2.72}, {"site": "Sr", "mean": 2.56}, {"site": "Ca", "mean": 2.8}, {"site": "Se", "mean": 4.9}, {"site": "O", "mean": -2.16, "tensor": [[-2.91, 0, 0], [0, -1.79, 0.11], [0, 0.11, -1.79]]}]}, "structure": {"cell": {"a": 8.111}, "sites": [["Ba", "4a", 0, 0, 0], ["Sr", "4b", 0.5, 0.5, 0.5], ["Ca", "4c", 0.25, 0.25, 0.25], ["Se", "4d", 0.75, 0.75, 0.75], ["O", "24g", 0.5273, 0.25, 0.25]], "relaxed_in": "r²SCAN", "starting_structure": "a calculated one from the Materials Project"}, "ground_state": {"method": "r²SCAN", "program": "dft", "energy_above_hull_meV_per_atom": 10, "magnetic_order": "none"}, "notes_on_the_results": {"notes": ["The remaining notes are on the crystal's structure and ground state.", "Learned potentials relaxed some other structures of this formula and put them higher, and DFT didn't calculate them, so one may still be lower."]}, "run_times": {"this_property": ["HSE06 single point (10 atoms, 16 k-points): 8 s on 16 vCPUs (AMD EPYC).", "HSE06 DFPT permittivity and Born charges with their ground state (10 atoms, 16 k-points, 32-point k-mesh for the field's response in a reduced basis, 256-point k-mesh for the sum of the electric susceptibility, 3×3×3 k-mesh for the exact exchange in that response): 5.8 min on 16 vCPUs (AMD EPYC).", "Together these used 95 vCPU-minutes."]}}